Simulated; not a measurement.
{"conductor": "Rh (fcc)", "boundary": "Σ9 (114)[1-10] symmetric tilt boundary", "disorientation_deg": 38.9, "guest": "Ti", "series": ["The resistance that guests add to the Σ9 (114)[1-10] symmetric tilt boundary of Rh (fcc)", "The resistance that Ti adds to conductors' grain boundaries"], "method": "Landauer transmission at zero bias between two semi-infinite perfect crystals, from plane-wave PAW DFT in our DFT code, in r²SCAN, PBEsol and LAK (the meta-GGA of Lebeda, Aschebrock and Kümmel), all on one structure. The junction's potential comes from a slab of 120 atoms, with about 15 Å or more of each crystal, k-points that span 38 Å or more, a Gaussian smearing of 0.1 eV and no search for lower electronic states. Each crystal's potential comes from a bulk run of its own. The plane waves fade out smoothly around 450 eV in r²SCAN, 360 eV in PBEsol and 570 eV in LAK. The conductance per area, G, is averaged over the electrons' energies at 300 K, with the atoms at rest, and is summed over 492 inequivalent k-points in r²SCAN, which the program refined. With G₁ and G₂ the perfect crystals' ballistic conductances, the specific resistance is 1/G − (1/G₁ + 1/G₂)/2, a formula that takes the arriving electrons' directions to be randomised. 1 fΩ m² is 10⁻¹⁵ Ω m². Those sizes and methods are of the cell with 3.26 guests per nm². The clean boundary has the same cutoffs, in its own repeat.", "structure_found_by": "The clean boundary is flat, ordered and at 0 K. 1,774 trials on interatomic potentials, ranked by the learned potential PET-MAD, proposed its forms. r²SCAN relaxed the best in a periodic bicrystal, whose boundaries are about 12 Å apart, and this is the lowest that ended soundly, or the simplest that ties with it. It was then set between two perfect crystals at r²SCAN's lattice, which were held at the offset of that bicrystal's grains, and r²SCAN relaxed the 24 Å between them again, in a slab with about 7 Å or more of each. At 0.82 guests per nm², a learned potential proposed the guest's sites, r²SCAN relaxed 7 of them, and the lowest sound one was taken. Each denser cell starts from that site in a smaller repeat, with no new search, so it needn't be the lowest form at its coverage, and whether it would form wasn't calculated. Every cell was relaxed as a bicrystal with guests at one of its two boundaries, whose grains could part and slide, and then between perfect crystals as the clean one was. The guests are an ordered array, and not a random one. The dilute guest had no moment over 0.1 μB, so no cell has spin.", "tests": "On 15 ordered grain boundaries in 11 conductors, 25 Å of each crystal in the slab changed the resistance by at most 0.5%. Relaxing a region about 10 Å thicker around each of those boundaries changed its resistance by at most 2%. As a second code, SIESTA with TBtrans repeated 200 of our smaller ordered boundaries in PBEsol, on the same structures and by the same formula. Of those, 95 had a guest, and 183 were drawn at random. It gave no result on 2 more. Our DFT code's whole resistance differed from SIESTA's by a median 1.3%, and by at most 20%. In seven null tests, in which the guest was the host's own atom in a shaken supercell, the resistance came within 1.5% of the clean boundary's, and our margin for a real change is twice that. Without the refined run, what the guests add in the main method moved by a median 0.2% of the clean boundary's resistance, and by at most 3%, in 51 cells of 19 cases. A null test at copper's coherent twin was then 3.6% off, so without that run the margin is 7% at a boundary that reflects under a tenth.", "lab_check": "We found no usable measurement of what a known amount of an impurity adds to a boundary's resistance. On elemental metals' clean boundaries this method missed its lab check, as in earlier studies, since real polycrystals resisted up to several times as much.", "the_dilute_site": {"about": "In r²SCAN, PBEsol and RPBE, on r²SCAN's structures, scaled to each method's lattice, at a fixed length and at 0 K. A negative energy favours the boundary over the guest's lowest site in the bulk. In 20 tests, twice the area moved such an energy by about 0.04 eV on average (3 to 6% of the mean size), and by 0.2 eV at most. The lab check above isn't of these energies.", "sort": "in place of Rh", "distance_from_the_boundary's_plane_A": 2.21, "segregation_energy_eV": {"r²SCAN": -0.3, "PBEsol": -0.33, "RPBE": -0.28}}, "by_coverage": [{"guests_per_nm2": 0.82, "guests'_spacing_along_their_rows_and_between_those_A": [10.7, 11.3], "doubts": ["Some of these results are doubtful; see the notes after them."], "results": {"r²SCAN": {"specific_resistance_fOhm_m2": 0.45, "conductance_per_fOhm_m2": 1.147, "perfect_crystal's_ballistic_conductance_per_fOhm_m2": 2.37, "percent_of_channels_reflected": 51.7, "program's_estimate_of_the_k_sum's_error_in_the_conductance_percent": 0.8}, "PBEsol": {"specific_resistance_fOhm_m2": 0.461, "conductance_per_fOhm_m2": 1.129, "perfect_crystal's_ballistic_conductance_per_fOhm_m2": 2.36, "percent_of_channels_reflected": 52.1, "program's_estimate_of_the_k_sum's_error_in_the_conductance_percent": 0.8}, "LAK": {"specific_resistance_fOhm_m2": 0.438, "conductance_per_fOhm_m2": 1.168, "perfect_crystal's_ballistic_conductance_per_fOhm_m2": 2.39, "percent_of_channels_reflected": 51.2, "program's_estimate_of_the_k_sum's_error_in_the_conductance_percent": 0.8}}, "clean_boundary's_specific_resistance_fOhm_m2": {"r²SCAN": 0.41, "PBEsol": 0.419, "LAK": 0.399}, "added_resistance_fOhm_m2": {"r²SCAN": 0.041, "PBEsol": 0.042, "LAK": 0.039}, "added_as_percent_of_the_clean": {"r²SCAN": 10, "PBEsol": 10, "LAK": 10}, "agreement": "All 3 methods with a value have it raise the resistance, by 10%.", "in_r²SCAN": {"guest's_neighbours_within_1.25_times_its_shortest_bonds_A": {"Rh": [2.61, 2.61, 2.76, 2.77, 2.78, 2.78, 2.81, 2.81, 2.85, 2.85, 2.89, 2.89, 2.97]}, "widening_over_the_clean_boundary_A": 0.01, "grains'_slide_from_the_start_A": 0.01, "largest_change_in_a_distance_under_3.5_A_from_the_start_A": 0.01, "guest's_Bader_charge_e": 1.57}, "notes_on_the_results": {"doubts": ["In r²SCAN and PBEsol and LAK this cell or the clean one lacks the second, refined self-consistent run, so their difference is less sure."]}}, {"guests_per_nm2": 3.26, "guests'_spacing_along_their_rows_and_between_those_A": [2.7, 11.4], "doubts": ["Some of these results are doubtful; see the notes after them."], "results": {"r²SCAN": {"specific_resistance_fOhm_m2": 0.55, "conductance_per_fOhm_m2": 1.028, "perfect_crystal's_ballistic_conductance_per_fOhm_m2": 2.37, "percent_of_channels_reflected": 56.6, "program's_estimate_of_the_k_sum's_error_in_the_conductance_percent": 0.9}, "PBEsol": {"specific_resistance_fOhm_m2": 0.562, "conductance_per_fOhm_m2": 1.014, "perfect_crystal's_ballistic_conductance_per_fOhm_m2": 2.36, "percent_of_channels_reflected": 57.0, "program's_estimate_of_the_k_sum's_error_in_the_conductance_percent": 0.9}, "LAK": {"specific_resistance_fOhm_m2": 0.537, "conductance_per_fOhm_m2": 1.047, "perfect_crystal's_ballistic_conductance_per_fOhm_m2": 2.39, "percent_of_channels_reflected": 56.2, "program's_estimate_of_the_k_sum's_error_in_the_conductance_percent": 0.8}}, "clean_boundary's_specific_resistance_fOhm_m2": {"r²SCAN": 0.41, "PBEsol": 0.419, "LAK": 0.399}, "added_resistance_fOhm_m2": {"r²SCAN": 0.141, "PBEsol": 0.143, "LAK": 0.138}, "added_as_percent_of_the_clean": {"r²SCAN": 34, "PBEsol": 34, "LAK": 34}, "agreement": "All 3 methods with a value have it raise the resistance, by 34%.", "in_r²SCAN": {"guest's_neighbours_within_1.25_times_its_shortest_bonds_A": {"Ti": [2.69, 2.69], "Rh": [2.73, 2.78, 2.78, 2.78, 2.8, 2.8, 2.87, 2.89, 2.89, 2.91, 2.91]}, "widening_over_the_clean_boundary_A": 0.04, "grains'_slide_from_the_start_A": 0.06, "largest_change_in_a_distance_under_3.5_A_from_the_start_A": 0.18, "guest's_Bader_charge_e": 1.37}, "notes_on_the_results": {"doubts": ["In r²SCAN and PBEsol and LAK this cell or the clean one lacks the second, refined self-consistent run, so their difference is less sure."]}}], "the_boundary": {"about": "In r²SCAN, for the clean boundary in the periodic bicrystal. A bond joins atoms within 3.24 Å. An atom is disturbed if its neighbours lie, as a root mean square, over a tenth of the shortest bond from their places in either grain.", "lattice_constants_A": [3.801, 3.801, 3.801], "energy_J_m2": 1.258, "excess_volume_A3_per_A2": 0.16, "repeat's_area_A2": 30.6, "the_boundary's_plane_is": "a glide plane", "disturbed_atoms_per_nm2": 45.7, "net_bonds_missing_per_nm2": 6.5, "shortest_distances_A": {"bicrystal": {"Rh–Rh": 2.57}, "bulk": {"Rh–Rh": 2.69}}}, "structure_at_3.26_guests_per_nm2": {"guest's_place_among_the_atoms_between_counted_from_0": 22, "repeat_in_the_plane_A": [[2.6874, 0.0, 0.0], [0.0, 11.4019, 0.0]], "lower_crystal": {"fills_the_heights_below_A": 0.081, "vectors_A": [[-2.6874, 0.0, 0.0], [0.0, -11.4019, 0.0], [1.3437, -4.4341, 0.4479]], "atoms_A": [["Rh", 2.016, 2.855, 6.128]]}, "atoms_between_A": [["Rh", 0.672, 3.488, 0.299], ["Rh", 2.016, 10.457, 0.77], ["Rh", 0.672, 6.02, 1.188], ["Rh", 2.016, 1.592, 1.649], ["Rh", 0.672, 8.556, 2.1], ["Rh", 2.016, 4.116, 2.528], ["Rh", 0.672, 11.103, 3.011], ["Rh", 2.016, 6.649, 3.416], ["Rh", 0.672, 2.229, 3.902], ["Rh", 2.016, 9.195, 4.345], ["Rh", 0.672, 4.738, 4.76], ["Rh", 2.016, 0.335, 5.242], ["Rh", 0.672, 7.286, 5.632], ["Rh", 2.016, 2.838, 6.18], ["Rh", 0.672, 9.87, 6.59], ["Rh", 2.016, 5.385, 6.958], ["Rh", 0.672, 0.967, 7.585], ["Rh", 2.016, 7.943, 7.836], ["Rh", 0.672, 3.4, 8.421], ["Rh", 2.016, 10.502, 8.863], ["Rh", 0.672, 6.053, 9.087], ["Rh", 0.672, 8.501, 10.066], ["Ti", 2.016, 1.593, 10.091], ["Rh", 2.016, 4.295, 10.488], ["Rh", 0.672, 10.813, 11.156], ["Rh", 0.672, 6.388, 11.607], ["Rh", 0.672, 2.967, 12.249], ["Rh", 2.016, 8.482, 12.402], ["Rh", 2.016, 0.787, 12.844], ["Rh", 2.016, 5.187, 13.43], ["Rh", 0.672, 10.117, 13.932], ["Rh", 2.016, 2.855, 14.527], ["Rh", 0.672, 7.353, 14.61], ["Rh", 2.016, 0.419, 15.438], ["Rh", 0.672, 4.823, 15.72], ["Rh", 2.016, 9.217, 16.098], ["Rh", 0.672, 2.301, 16.72], ["Rh", 2.016, 6.727, 16.973], ["Rh", 0.672, 11.118, 17.555], ["Rh", 2.016, 4.214, 17.989], ["Rh", 0.672, 8.607, 18.373], ["Rh", 2.016, 1.641, 18.909], ["Rh", 0.672, 6.111, 19.274], ["Rh", 2.016, 10.507, 19.769], ["Rh", 0.672, 3.556, 20.214], ["Rh", 2.016, 7.991, 20.634], ["Rh", 0.672, 1.007, 21.125], ["Rh", 2.016, 5.461, 21.53], ["Rh", 0.672, 9.879, 22.007], ["Rh", 2.016, 2.917, 22.446], ["Rh", 0.672, 7.352, 22.883], ["Rh", 2.016, 0.378, 23.352], ["Rh", 0.672, 4.816, 23.777], ["Rh", 2.016, 9.246, 24.239]], "upper_crystal": {"fills_the_heights_above_A": 24.46, "vectors_A": [[2.6874, 0.0, 0.0], [0.0, 11.4019, 0.0], [-1.3437, 4.4341, 0.4479]], "atoms_A": [["Rh", 0.672, 8.613, 18.413]]}}, "run_times": ["r²SCAN relaxation between two leads, in our DFT code (86 atoms): 10 s on one H200.", "r²SCAN relaxation of a bicrystal and its third vector, in our DFT code, 2 runs (216 atoms): 97 to 355 s each on 32 vCPUs (AMD EPYC).", "r²SCAN relaxation between two leads, in our DFT code, in which at least one calculation stopped for want of memory: 425 s on 32 vCPUs (AMD EPYC).", "r²SCAN relaxation between two leads, in our DFT code (344 atoms): 52 s on one H100.", "r²SCAN transmission in our DFT code (480 atoms): 1,232 s on one H100.", "PBEsol transmission in our DFT code (480 atoms): 1,203 s on one H100.", "LAK transmission in our DFT code (480 atoms): 3,780 s on one H100.", "r²SCAN transmission in our DFT code, 2 runs (120 atoms): 892 to 912 s each on 32 vCPUs (AMD EPYC, AMD EPYC 9755).", "PBEsol transmission in our DFT code, 2 runs (120 atoms): 817 to 3,107 s each on 32 vCPUs (AMD EPYC 9755, Intel Xeon).", "LAK transmission in our DFT code, 2 runs (120 atoms): 1,144 to 1,452 s each on 32 vCPUs (AMD EPYC 9755, Intel Xeon).", "r²SCAN relaxation of a bicrystal and its third vector, in our DFT code, 2 runs (54 atoms): 46 to 164 s each on 16 vCPUs (Intel Xeon).", "r²SCAN relaxation between two leads, in our DFT code (86 atoms): 205 s on 32 vCPUs (AMD EPYC)."]}